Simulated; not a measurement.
{"formula": "C11H14ClN3O3S", "space_group": "P-1", "property": "relaxed structure and formation energy", "method": {"name": "r²SCAN+rVV10", "program": "dft", "known_error": "On molecular and organic crystals with hydrogen in our tests, none with a Hubbard U, it put 14 formation energies 0.1 eV per atom below their measured enthalpies, and made volumes 5% too small, on average. Its competing phases and elements may have used any of our builds. Put on one zero, their energies agreed within 0.13 meV per atom in nine of ten, but about one magnetic run in fifty ended in another state."}, "notes": ["The hull is built from a list of measured and predicted phases of these elements, in the same method. Most of those were relaxed by a learned potential and then loosely by DFT, which in a few left the potential's cell as it was.", "The formation energy leaves out zero-point energy, which matters with so much hydrogen, and in our tests those of compounds rich in N–H bonds lay 0.06 to 0.19 eV per atom below their measured enthalpies.", "The cohesive energy is relative to free atoms, and not to free molecules.", "An organic compound can lie far above the hull and still keep, since its bonds change only over high barriers.", "The groups are judged by their atoms' distances, and leave out bonds to metals.", "A label such as C1 counts that element's sites, in the structure's order.", "The formation energy is relative to graphite, H₂ molecules, O₂ molecules, N₂ molecules, orthorhombic S₈ and Cl₂ molecules.", "Our list of phases has no other structure of this formula, so none was compared."], "caution": "Some of these results are doubtful; see the notes after them.", "structure": {"cell": {"a": 7.601, "b": 8.588, "c": 10.931, "alpha": 67.55, "beta": 77.97, "gamma": 74.47}, "sites": [["C", "2i", 0.0467, 0.1178, 0.2879], ["C", "2i", 0.0758, 0.1598, 0.0605], ["C", "2i", 0.1233, 0.2588, 0.2614], ["C", "2i", 0.1427, 0.2968, 0.3791], ["C", "2i", 0.1563, 0.2985, 0.0285], ["C", "2i", 0.1804, 0.3495, 0.1289], ["C", "2i", 0.2609, 0.6271, 0.4316], ["C", "2i", 0.3125, 0.6686, 0.5319], ["C", "2i", 0.3563, 0.8212, 0.5167], ["C", "2i", 0.3902, 0.6713, 0.7396], ["C", "2i", 0.3978, 0.8237, 0.6358], ["H", "2i", -0.0002, 0.0399, 0.3875], ["H", "2i", 0.0428, 0.0319, 0.7868], ["H", "2i", 0.0497, 0.1173, 0.9863], ["H", "2i", 0.1528, 0.2313, 0.6483], ["H", "2i", 0.1953, 0.5407, 0.2616], ["H", "2i", 0.1991, 0.3653, 0.925], ["H", "2i", 0.2441, 0.4591, 0.1026], ["H", "2i", 0.27, 0.1462, 0.7682], ["H", "2i", 0.2624, 0.7227, 0.3308], ["H", "2i", 0.3563, 0.9261, 0.4222], ["H", "2i", 0.4141, 0.6385, 0.8415], ["H", "2i", 0.4295, 0.9331, 0.6462], ["H", "2i", 0.4551, 0.9491, 0.8985], ["H", "2i", 0.4655, 0.8857, 0.1426], ["O", "2i", 0.1265, 0.1893, 0.4921], ["O", "2i", 0.1423, 0.1856, 0.7457], ["O", "2i", 0.4845, 0.0485, 0.8218], ["N", "2i", 0.0243, 0.0735, 0.1885], ["N", "2i", 0.1797, 0.4517, 0.3554], ["N", "2i", 0.2179, 0.481, 0.4597], ["S", "2i", 0.3306, 0.5254, 0.6928], ["Cl", "2i", 0.3389, 0.7458, 0.064]], "relaxed_in": "r²SCAN+rVV10", "before_relaxation": {"source": "a measured one from the Crystallography Open Database", "space_group": "P-1", "cell": {"a": 7.878, "b": 8.693, "c": 11.1, "alpha": 67.36, "beta": 78.21, "gamma": 77.12}, "sites": [["C", "2i", 0.0439, 0.1243, 0.2881], ["C", "2i", 0.0771, 0.166, 0.0648], ["C", "2i", 0.1257, 0.2599, 0.2634], ["C", "2i", 0.1443, 0.2963, 0.3811], ["C", "2i", 0.1622, 0.2992, 0.0349], ["C", "2i", 0.1867, 0.3484, 0.1341], ["C", "2i", 0.2671, 0.6194, 0.4355], ["C", "2i", 0.3133, 0.6642, 0.5352], ["C", "2i", 0.3599, 0.8174, 0.518], ["C", "2i", 0.3813, 0.6716, 0.7389], ["C", "2i", 0.3959, 0.8185, 0.6367], ["H", "2i", 0.0036, 0.0619, 0.3743], ["H", "2i", 0.0298, 0.0037, 0.7922], ["H", "2i", 0.0579, 0.1345, 0.9981], ["H", "2i", 0.163, 0.222, 0.662], ["H", "2i", 0.202, 0.518, 0.282], ["H", "2i", 0.2038, 0.3571, 0.9478], ["H", "2i", 0.2435, 0.44, 0.114], ["H", "2i", 0.257, 0.146, 0.766], ["H", "2i", 0.27, 0.6959, 0.3494], ["H", "2i", 0.3665, 0.9075, 0.4382], ["H", "2i", 0.4014, 0.6519, 0.8237], ["H", "2i", 0.4268, 0.9114, 0.6442], ["H", "2i", 0.453, 0.959, 0.89], ["H", "2i", 0.481, 0.898, 0.144], ["O", "2i", 0.1197, 0.1909, 0.4915], ["O", "2i", 0.1512, 0.1747, 0.7472], ["O", "2i", 0.4813, 0.0451, 0.8249], ["N", "2i", 0.0219, 0.0814, 0.1897], ["N", "2i", 0.188, 0.4463, 0.3581], ["N", "2i", 0.2221, 0.4759, 0.4637], ["S", "2i", 0.3216, 0.5271, 0.6939], ["Cl", "2i", 0.3285, 0.745, 0.0715]]}}, "values": {"formation_energy_eV_per_atom": -0.275, "energy_above_hull_meV_per_atom": 223, "cohesive_energy_eV_per_atom": 4.66, "band_gap_eV": 1.98, "gap_is_direct": false, "least_direct_gap_eV": 2.04, "density_g_per_cm3": 1.6, "volume_Å3_per_atom": 9.56, "magnetic_order": "none", "covalent_groups_of_non_metals_per_formula_unit": {"C11H10N3OS": 1, "H2O": 2}, "dimensions_of_bonding": 0, "is_polar": false, "nearest_neighbours_Å": {"H–O": 0.98, "H–N": 1.02, "C–H": 1.08, "C–O": 1.23, "C–N": 1.29, "C–C": 1.37, "C–S": 1.71, "H–Cl": 2.2}, "neighbours": {"C1, C2 and C7": "1 H at 1.08 to 1.09 Å, 1 N at 1.29 to 1.34 Å and 1 C at 1.38 to 1.43 Å (N–C–C 120 to 121°)", "C3": "3 C (1 at 1.39, 1 at 1.40 and 1 at 1.49 Å)", "C4": "1 O at 1.23 Å, 1 N at 1.35 Å and 1 C at 1.49 Å", "C5, C6, C9 and C11": "1 H at 1.08 to 1.09 Å and 2 C at 1.37 to 1.41 Å (C–C–C 112 to 120°)", "C8": "2 C at 1.38 and 1.43 Å (127° apart) and 1 S at 1.73 Å", "C10": "1 H at 1.08 Å, 1 C at 1.37 Å and 1 S at 1.71 Å (C–C–S 112°)", "H1, H3, H6, H7, H9, H10, H11 and H12": "1 C at 1.08 to 1.09 Å", "H2": "1 N at 1.07 Å, facing 1 O at 1.57 Å (N–H···O 178°)", "H4": "1 O at 0.98 Å, facing 1 O at 1.93 Å (O–H···O 145°)", "H5": "1 N at 1.02 Å, facing 1 Cl at 2.47 Å (N–H···Cl 159°)", "H8": "1 O at 0.99 Å, facing 1 O at 1.73 Å (O–H···O 172°)", "H13 and H14": "1 O at 0.98 Å, facing 1 Cl at 2.20 Å (O–H···Cl 170 to 177°)", "O1": "1 C at 1.23 Å", "O2 and O3": "2 H at 0.98 to 0.99 Å (106° apart)", "N1": "1 H at 1.07 Å and 2 C at 1.33 and 1.34 Å (C–N–C 122°)", "N2": "1 H at 1.02 Å, 1 C at 1.35 Å and 1 N at 1.36 Å (C–N–N 118°)", "N3": "1 C at 1.29 Å and 1 N at 1.36 Å (C–N–N 116°)", "S": "2 C at 1.71 and 1.73 Å (92° apart)", "Cl": "2 H at 2.20 Å (70° apart)"}, "lowest_mixture_of_other_formulas": [{"formula": "(NH4)2CO3·H2O", "space_group": "Pnma", "share_of_atoms": 0.343, "formation_energy_eV_per_atom": -0.855, "structure_is_from": "OQMD"}, {"formula": "C", "share_of_atoms": 0.313}, {"formula": "NH4Cl", "space_group": "P-43m", "share_of_atoms": 0.182, "formation_energy_eV_per_atom": -0.706, "structure_is_from": "the Materials Project"}, {"formula": "(NH4)2S5", "space_group": "P2_1/c", "share_of_atoms": 0.076, "formation_energy_eV_per_atom": -0.3, "structure_is_from": "the Materials Project"}, {"formula": "(NH4)2S", "space_group": "Fm-3m", "share_of_atoms": 0.056, "formation_energy_eV_per_atom": -0.377, "structure_is_from": "OQMD"}, {"formula": "H2O", "space_group": "R-3", "share_of_atoms": 0.03, "formation_energy_eV_per_atom": -1.067, "structure_is_from": "the Materials Project"}], "energy_above_that_mixture_meV_per_atom": 223}, "measured": ["Measured at an unlisted temperature: a = 7.878 Å, b = 8.693 Å, c = 11.100 Å, α = 67.36°, β = 78.21° and γ = 77.12° (Chandrasekaran et al., Acta Crystallographica E, 2014; COD 2239883). The relaxed volume is 7.0% smaller. In the measured cell, the relaxed fractional coordinates put every atom but H within 0.11 Å of its measured place, and every H within 0.27 Å. A measured place of H is often rough, above all where it was found with X-rays, which hardly see H and put it too near the atom that it is bonded to."], "notes_on_the_results": {"notes": ["DFT reaches this structure both by itself and after a learned potential has taken the relaxation's first steps. No distortion of lower symmetry was looked for, except any that an order of spins or orbitals brings, so the crystal may be unstable against one.", "Its volume ends 7% smaller than in the measured structure from which it began. The calculation leaves out thermal and zero-point expansion.", "The strongest bonds, judged by their lengths, form separate C₁₁H₁₀ON₃S and H₂O groups and single Cl atoms, and the shortest contact between those is H–O at 1.57 Å. Between atoms other than H it is O–N at 2.64 Å.", "No moments survive from a start with parallel spins.", "The band gap is indirect, from the zone-boundary point k = (0.5, 0.5, 0) to the zone-boundary point k = (0, 0.5, 0). The least direct gap lies at a point near k = (0.33, 0.53, −0.13). Here k is in the reciprocal axes of the conventional cell.", "In our tests on crystals of molecules, so narrow a gap in r²SCAN+rVV10 was typically 25 to 40% narrower than HSE06's, which may itself be too narrow."]}, "run_times": {"relaxation_and_ground_state": ["The learned potential PET-MAD, first guess at the structure, which DFT may not use (66 atoms): 45 s on 4 vCPUs (Intel Xeon).", "r²SCAN+rVV10 single point, 2 runs (66 atoms, 18 k-points, spin-polarised): 16 to 17 s each on 16 vCPUs (AMD EPYC).", "r²SCAN+rVV10 relaxation, 5 runs (66 atoms): from 12 s (18 k-points, 2 steps) to 51 s (18 k-points, 16 steps) on 16 vCPUs (AMD EPYC), summing to 2.4 min.", "r²SCAN+rVV10 single point with band energies, 2 runs (66 atoms, 18 k-points): 25 s (bands at 68 k-points) and 35 s (bands at 96 k-points) on 16 vCPUs (AMD EPYC).", "Together these used 66 vCPU-minutes."]}}